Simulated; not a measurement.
{"formula": "LaNi2Al", "space_group": "R-3m", "property": "orbital make-up of the electronic states", "method": {"name": "r²SCAN, with Löwdin's projections of the states", "program": "our DFT code", "known_error": "In our tests on 61 crystals, our DFT code and VASP agreed within 0.05 eV on a centre and 1 point on a share nine times in ten, but another choice of orbitals often changes a share by 10 to 60% of itself, and typically moves a centre by 0.1 eV, or by 0.3 for an early metal's d and 0.7 for a metal's p."}, "notes": ["Our DFT code projects the states on free atoms' orbitals, made orthogonal by Löwdin's method, and our own script averages over energy, so counts and shares are approximate.", "A shell's centre is the mean energy of the middle 80% of its filled states, over all its element's atoms, and its marks are the means around their 10% and 90% points. Its count includes its share of the bonds, so a formally empty shell has one too.", "Energies are from the Fermi level, and states are counted down to −12 eV, or −17 for La 5d and Al 3p. A shell may have gaps between its marks, so its centre is a mean and needn't be a level. Weight in a distant band can pull a mark far out, and the centre too.", "Densities of states are of both spins, and are converged to about 5%, except beside narrow peaks and in dips. Those at the Fermi level are averaged over about 0.1 eV, so beside a steep edge they take in its tail.", "The rest of the states lies in shells that aren't named, such as most elements' outer s, or in no orbital, as between the atoms. Most metals' empty p shells aren't projected on, so their neighbours' counts and shares take in part of that weight.", "The d shell of La is wide enough to take in part of the neighbours' states, so its weight in the filled states and at the Fermi level can be too high.", "The f shell of La is empty in the free atom, so its count is mixed in from other states, and its weight in the filled states and at the Fermi level depends much on the projection."], "caution": "The crystal's structure or ground state is in some doubt; see the notes after the results.", "structure": {"cell": {"a": 4.188, "c": 14.568}, "sites": [["La", "3a", 0, 0, 0], ["Ni", "6c", 0, 0, 0.1948], ["Al", "3b", 0, 0, 0.5]], "relaxed_in": "r²SCAN", "starting_structure": "a calculated one from the Alexandria database"}, "values": {"filled_shells": {"La 5d": {"electrons_per_atom": 2.2, "centre_eV": -2.4, "lower_mark_eV": -5.5, "upper_mark_eV": -0.4}, "La 4f": {"electrons_per_atom": 0.2, "centre_eV": -1.75, "lower_mark_eV": -3.6, "upper_mark_eV": -0.3}, "Ni 3d": {"electrons_per_atom": 8.9, "centre_eV": -1.95, "lower_mark_eV": -3.2, "upper_mark_eV": -1.0}, "Al 3p": {"electrons_per_atom": 2.4, "centre_eV": -2.8, "lower_mark_eV": -5.1, "upper_mark_eV": -0.6}}, "states_at_the_fermi_level_per_eV_per_atom": 0.65, "mean_states_per_eV_per_atom_in_ranges_from_the_fermi_level": {"−1.5 to 0 eV": 1.27, "−0.3 to 0 eV": 0.58, "0 to 0.3 eV": 0.76, "0 to 1.5 eV": 0.73}, "shares_at_the_fermi_level_percent": {"Ni 3d": 33, "La 5d": 24, "Al 3p": 23, "La 4f": 3, "the rest": 16}, "states_at_the_fermi_level_per_eV_per_atom_of_its_element": {"La 5d": 0.62, "La 4f": 0.087, "Ni 3d": 0.44, "Al 3p": 0.6}}, "ground_state": {"method": "r²SCAN", "program": "our DFT code", "energy_above_hull_meV_per_atom": 0, "magnetic_order": "none"}, "notes_on_the_results": {"notes": ["Within 1.5 eV of the Fermi level the density of states, per eV and atom and averaged over about 0.1 eV, is highest (3.50) at −1.20 eV. It stays above half of that from −1.43 to −1.02 eV. Within 1.5 eV of the Fermi level it is lowest (0.49) at −0.60 eV.", "The remaining notes are on the crystal's structure and ground state.", "Learned potentials relaxed some other structures of this formula and put them higher, and DFT didn't calculate them, so one may still be lower."]}, "run_times": {"this_property": ["Our DFT code, r²SCAN single point with density of states (4 atoms, 10×10×10 k-mesh, 19×19×19 k-mesh for the density of states): 41 s on 4 vCPUs (AMD EPYC)."]}}